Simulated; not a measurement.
{"series": "The resistance of grain boundaries in Ni (fcc): twist on (111)", "what_changes": "the twist angle. A member keeps its usual name, which may be another description of the same boundary.", "about": "These values are gathered from the members' own records, and the series may have further members that aren't given here. A pair of members is compared in the methods that have both. The methods disagree on it if two put it in opposite orders, each by more than any stated margin, and it's otherwise too close to tell if one is within that margin. Signs are counted likewise. A percentage is null where the mean size is within the margin. Agreement between methods doesn't show that they're right.", "quantities": [{"quantity": "the specific resistance at 300 K, in fΩ m²", "methods_and_checks": ["The resistance leaves out the perfect crystals' ballistic one. In a magnet each spin's resistance is found alone, and the two are combined in parallel. This method missed its lab check. As a share of what measured polycrystals show for each boundary crossed, which is itself uncertain by up to twofold, the median resistance of clean coincidence boundaries was about 90% in Al, 20% in Cu and 20% in Ni. Against less certain measurements it was about 50% in Au and 80% in Mo. Aluminium's coherent twin resisted 9 times as much as in its one measurement, in each of two programs. Earlier studies by this method missed too, as real boundaries in bulk metals resisted more than the calculated ones."], "members": [{"member": "Σ21 (111) twist boundary, at 21.8°"}, {"member": "Σ7 (111) twist boundary, at 38.2°"}, {"member": "Σ3 (111)[1-10] symmetric tilt boundary, at 60.0°"}]}]}